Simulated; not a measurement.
{"series": "Selective deposition: a molecule's loss from a layer of each inhibitor on amorphous MoO₃ with 4.1 OH per nm² (a model of molybdenum's native oxide), by heat", "what_changes": "the inhibitor", "about": "These values are gathered from the members' own records, and the series may have further members that aren't given here. A pair of members is compared in the methods that have both. The methods disagree on it if two put it in opposite orders, each by more than any stated margin, and it's otherwise too close to tell if one is within that margin. Signs are counted likewise. A percentage is null where the mean size is within the margin. Agreement between methods doesn't show that they're right.", "quantities": [{"quantity": "the energy of the fastest reaction's top, from the reactants, in eV", "methods_and_checks": ["Each member is the first loss from one small, full layer, of a molecule from its better-held half (or of the nearest pairs, for a disulfide). A molecule's going back as it came is left out of the losses by heat. Which sorts were searched depends on what lies near those molecules, such as a proton of the face's, so a difference between members may be their packings' doing. A lower path, or another reaction altogether, may exist. Plane-wave PAW DFT on slabs in the DFT code. Learned potentials proposed the structures, r²SCAN+rVV10 converged them, and any other method is a single point on those. Energies have no zero-point terms. The fastest of the searched reactions is taken for each member, by transition-state theory at 250 °C and 10 Pa, so its sort can change along the series. No rate can exceed the gas's collisions with a site. A star marks what is bound to the surface, and an amorphous face is one small patch, whose sites may not be typical. A product can fall back until its by-product leaves, or until a further step uses it up, which is assumed to take a second. An H atom that splits off an arriving molecule on a metal is assumed not to return. This method's transition states missed our check against measurements: r²SCAN+rVV10 put 18 of 19, mostly of small molecules on silicon and metals, lower against the gas than experiments do, and was off by 0.38 eV on average (76% of their mean size, or 3.7 decades in a rate at 250 °C), and rev-vdW-DF2 by 0.30 eV (59%). A second check judged r²SCAN+rVV10's mean errors by pass marks that we fixed beforehand. Its measurements are mostly of small molecules, and its desorptions mostly of weakly bound ones, near 200 K. The 55 free-energy barriers to desorption from metals were 22% off, mostly too high, which passes, but is no better than guessing one value for all (rev-vdW-DF2 was 30% off, mostly too low, and misses). Without Au and Ag r²SCAN+rVV10's error is 32%, which would miss. The 31 on bare oxides and graphite were 18% off, which passes (rev-vdW-DF2 was 29% off, and misses). The 20 prefactors of desorption were 1.5 decades off, mostly too high, which only just passes, but is no better than guessing one value for all. The 16 free-energy barriers to a first reaction on metals were 26% off, mostly too low, which misses (rev-vdW-DF2 was 26% off, mostly too low, and misses). The 14 free-energy barriers to a layer's decomposition on metals were 51% off, mostly too high, which misses, and is no better than guessing one value for all (rev-vdW-DF2 was 50% off, and misses). The worst was four times too high, in a perfect layer that left its fragments no free site, and 3 more layers gave no value. The 10 chances that a precursor reacts at a collision were 4.2 decades off, too high in 8, which misses, and is no better than guessing one value for all (rev-vdW-DF2 was 4.0 decades off, too high in 8, and misses). About half of those references are our estimates from the dose that saturates a face, whereas the calculation is for its best site. The 12 chances that H₂ or CH₄ reacts at a collision with a metal were 1.6 decades off, too high in 12, which passes (rev-vdW-DF2 was 1.0 decades off, too high in 10, and passes). The 43 full layers' densities were 27% off, which misses. On metals the outcome was right for 42 of 43 molecules that react on heating, and 18 of 27 that leave whole, which misses. Another 5 of its slowest cases hadn't ended. No rate was checked for a precursor of Mo, Ru or Hf, on a native oxide, or for any precursor on a layer. These are calculated steps on ideal slabs, and no forecast of whether or where a film grows, even where the methods agree. A rule that we built on such steps called 22 of 50 published cases of selective deposition rightly (44%), where always saying “no selectivity” gets 25."], "members": [{"member": "BuPO₃H₂ [butylphosphonic acid]", "note": "BuPO₃H₂* → BuPO₃H₂. It's taken to be uphill all the way. No sound path was joined for this desorption, so a barrier above its products isn't ruled out. D3's coefficients for Mo switch near these structures, by a step of about 0.18 eV for each such atom, so HSE06-D3(BJ)'s values are less sure. The layer is crowded, in that its weakest molecule gains 0.4 eV less than a lone one in r²SCAN+rVV10. Any one molecule's loss can relieve that, so a fast loss may only thin the layer."}, {"member": "BuSH [butanethiol]", "note": "C₄H₉S* → C₄H₈ + SH*. D3's coefficients for Mo switch near these structures, by a step of about 0.18 eV for each such atom, so HSE06-D3(BJ)'s values are less sure. The layer is crowded, in that its weakest molecule gains up to 0.3 eV less than a lone one in r²SCAN+rVV10. Any one molecule's loss can relieve that, so a fast loss may only thin the layer. ", "r²SCAN+rVV10": 2.08, "rev-vdW-DF2": 2.04, "optB88-vdW": 2.09, "HSE06-D3(BJ)": 2.16}, {"member": "EtOH [ethanol]", "note": "C₂H₅O* → C₂H₄O + H*. Its top is no saddle, but a structure on the way that stands in for one, so it's rough. D3's coefficients for Mo switch near these structures, by a step of about 0.17 eV for each such atom, so HSE06-D3(BJ)'s values are less sure. The layer is crowded, in that its weakest molecule gains 0.3 eV less than a lone one in r²SCAN+rVV10. Any one molecule's loss can relieve that, so a fast loss may only thin the layer.", "r²SCAN+rVV10": 1.17, "rev-vdW-DF2": 1.07, "optB88-vdW": 1.09, "HSE06-D3(BJ)": 1.19}, {"member": "SiMe₂(NMe₂)₂ [bis(dimethylamino)dimethylsilane]", "note": "C₄H₁₂NOSi* + H* → C₄H₁₃NOSi. In r²SCAN+rVV10 its products lie 0.43 eV above that top, which can matter more to its rate. D3's coefficients for Mo switch near these structures, by a step of about 0.17 eV for each such atom, so HSE06-D3(BJ)'s values are less sure. The layer is crowded, in that its weakest molecule gains 0.3 eV less than a lone one in r²SCAN+rVV10. Any one molecule's loss can relieve that, so a fast loss may only thin the layer.", "r²SCAN+rVV10": 1.64, "rev-vdW-DF2": 1.58, "optB88-vdW": 1.6, "HSE06-D3(BJ)": 1.8}, {"member": "SiMe₃(NMe₂) [(dimethylamino)trimethylsilane]", "note": "C₃H₉OSi* + H* → C₃H₁₀OSi. Its top is the highest structure on the lowest way through all that DFT's search calculated, and may be no true saddle. D3's coefficients for Mo switch near these structures, by a step of about 0.17 eV for each such atom, so HSE06-D3(BJ)'s values are less sure. The step C₃H₉OSi* + H* → C₃H₁₀OSi uses up a cell's 2 remaining acidic H, so by itself it can take at most 2 of its 4 molecules, and only thins the layer. The layer is crowded, in that its weakest molecule gains 0.5 eV less than a lone one in r²SCAN+rVV10. Any one molecule's loss can relieve that, so a fast loss may only thin the layer.", "r²SCAN+rVV10": 1.09, "rev-vdW-DF2": 0.99, "optB88-vdW": 1.01, "HSE06-D3(BJ)": 0.76, "ωB97M-V": 1.12}, {"member": "aniline", "note": "C₆H₆N* + H* → aniline. Its top is no saddle, but a structure on the way that stands in for one, so it's rough. D3's coefficients for Mo switch near these structures, by a step of about 0.18 eV for each such atom, so HSE06-D3(BJ)'s values are less sure. The step C₆H₆N* + H* → aniline uses up a cell's 2 remaining acidic H, so by itself it can take at most 2 of its 4 molecules, and only thins the layer.", "r²SCAN+rVV10": 0.69, "rev-vdW-DF2": 0.6, "optB88-vdW": 0.66, "HSE06-D3(BJ)": 0.93}, {"member": "hexyne [3-hexyne]", "note": "C₆H₁₁O* + H* → C₆H₁₂O. In r²SCAN+rVV10 its products lie 1.41 eV above that top, which can matter more to its rate. D3's coefficients for Mo switch near these structures, by a step of about 0.17 eV for each such atom, so HSE06-D3(BJ)'s values are less sure. The step C₆H₁₁O* + H* → C₆H₁₂O uses up a cell's 2 remaining acidic H, so by itself it can take at most 2 of its 4 molecules, and only thins the layer. The layer is crowded, in that its weakest molecule gains 0.3 eV less than a lone one in r²SCAN+rVV10. Any one molecule's loss can relieve that, so a fast loss may only thin the layer. The C₆H₁₂O that leaves is the enol. The ketone wasn't searched, and may leave sooner.", "r²SCAN+rVV10": 1.31, "rev-vdW-DF2": 1.2, "optB88-vdW": 1.27, "HSE06-D3(BJ)": 1.33}], "agreement": {"margin": 0.03, "all methods": {"on_each_member's_sign": {"agree": 6, "disagree": 0}, "on_each_pair's_order": {"agree": 14, "disagree": 1}}, "rev-vdW-DF2 against r²SCAN+rVV10": {"on_each_member's_sign": {"agree": 6, "disagree": 0}, "on_each_pair's_order": {"agree": 15, "disagree": 0}, "mean_difference": -0.0833, "mean_absolute_difference_as_percent_of_the_mean_size": 6.3, "mean_absolute_difference_in_changes_between_members_as_percent_of_their_mean_size": 5.5}, "optB88-vdW against r²SCAN+rVV10": {"on_each_member's_sign": {"agree": 6, "disagree": 0}, "on_each_pair's_order": {"agree": 15, "disagree": 0}, "mean_difference": -0.0433, "mean_absolute_difference_as_percent_of_the_mean_size": 3.5, "mean_absolute_difference_in_changes_between_members_as_percent_of_their_mean_size": 6.9}, "HSE06-D3(BJ) against r²SCAN+rVV10": {"on_each_member's_sign": {"agree": 6, "disagree": 0}, "on_each_pair's_order": {"agree": 14, "disagree": 1}, "mean_difference": 0.0317, "mean_absolute_difference_as_percent_of_the_mean_size": 10.7, "mean_absolute_difference_in_changes_between_members_as_percent_of_their_mean_size": 38.1}}}, {"quantity": "the fastest reaction's effective free-energy barrier G at 250 °C, in eV, such that its rate for a site is (kT/h) exp(−G/kT)", "methods_and_checks": ["Each member is the first loss from one small, full layer, of a molecule from its better-held half (or of the nearest pairs, for a disulfide). A molecule's going back as it came is left out of the losses by heat. Which sorts were searched depends on what lies near those molecules, such as a proton of the face's, so a difference between members may be their packings' doing. A lower path, or another reaction altogether, may exist. Plane-wave PAW DFT on slabs in the DFT code. Learned potentials proposed the structures, r²SCAN+rVV10 converged them, and any other method is a single point on those. Energies have no zero-point terms. The fastest of the searched reactions is taken for each member, by transition-state theory at 250 °C and 10 Pa, so its sort can change along the series. No rate can exceed the gas's collisions with a site. A star marks what is bound to the surface, and an amorphous face is one small patch, whose sites may not be typical. A product can fall back until its by-product leaves, or until a further step uses it up, which is assumed to take a second. An H atom that splits off an arriving molecule on a metal is assumed not to return. This method's transition states missed our check against measurements: r²SCAN+rVV10 put 18 of 19, mostly of small molecules on silicon and metals, lower against the gas than experiments do, and was off by 0.38 eV on average (76% of their mean size, or 3.7 decades in a rate at 250 °C), and rev-vdW-DF2 by 0.30 eV (59%). A second check judged r²SCAN+rVV10's mean errors by pass marks that we fixed beforehand. Its measurements are mostly of small molecules, and its desorptions mostly of weakly bound ones, near 200 K. The 55 free-energy barriers to desorption from metals were 22% off, mostly too high, which passes, but is no better than guessing one value for all (rev-vdW-DF2 was 30% off, mostly too low, and misses). Without Au and Ag r²SCAN+rVV10's error is 32%, which would miss. The 31 on bare oxides and graphite were 18% off, which passes (rev-vdW-DF2 was 29% off, and misses). The 20 prefactors of desorption were 1.5 decades off, mostly too high, which only just passes, but is no better than guessing one value for all. The 16 free-energy barriers to a first reaction on metals were 26% off, mostly too low, which misses (rev-vdW-DF2 was 26% off, mostly too low, and misses). The 14 free-energy barriers to a layer's decomposition on metals were 51% off, mostly too high, which misses, and is no better than guessing one value for all (rev-vdW-DF2 was 50% off, and misses). The worst was four times too high, in a perfect layer that left its fragments no free site, and 3 more layers gave no value. The 10 chances that a precursor reacts at a collision were 4.2 decades off, too high in 8, which misses, and is no better than guessing one value for all (rev-vdW-DF2 was 4.0 decades off, too high in 8, and misses). About half of those references are our estimates from the dose that saturates a face, whereas the calculation is for its best site. The 12 chances that H₂ or CH₄ reacts at a collision with a metal were 1.6 decades off, too high in 12, which passes (rev-vdW-DF2 was 1.0 decades off, too high in 10, and passes). The 43 full layers' densities were 27% off, which misses. On metals the outcome was right for 42 of 43 molecules that react on heating, and 18 of 27 that leave whole, which misses. Another 5 of its slowest cases hadn't ended. No rate was checked for a precursor of Mo, Ru or Hf, on a native oxide, or for any precursor on a layer. These are calculated steps on ideal slabs, and no forecast of whether or where a film grows, even where the methods agree. A rule that we built on such steps called 22 of 50 published cases of selective deposition rightly (44%), where always saying “no selectivity” gets 25."], "members": [{"member": "BuPO₃H₂ [butylphosphonic acid]", "note": "BuPO₃H₂* → BuPO₃H₂. It's taken to be uphill all the way. No sound path was joined for this desorption, so a barrier above its products isn't ruled out. In r²SCAN+rVV10 that rate is 10^-3.0 s⁻¹. D3's coefficients for Mo switch near these structures, by a step of about 0.18 eV for each such atom, so HSE06-D3(BJ)'s values are less sure. The layer is crowded, in that its weakest molecule gains 0.4 eV less than a lone one in r²SCAN+rVV10. Any one molecule's loss can relieve that, so a fast loss may only thin the layer.", "r²SCAN+rVV10": 1.66, "rev-vdW-DF2": 1.35, "optB88-vdW": 1.59, "HSE06-D3(BJ)": 1.28, "ωB97M-V": 1.53}, {"member": "BuSH [butanethiol]", "note": "C₄H₉S* → C₄H₈ + SH*. In r²SCAN+rVV10 that rate is 10^-5.1 s⁻¹. D3's coefficients for Mo switch near these structures, by a step of about 0.18 eV for each such atom, so HSE06-D3(BJ)'s values are less sure. The layer is crowded, in that its weakest molecule gains up to 0.3 eV less than a lone one in r²SCAN+rVV10. Any one molecule's loss can relieve that, so a fast loss may only thin the layer. ", "r²SCAN+rVV10": 1.88, "rev-vdW-DF2": 1.84, "optB88-vdW": 1.88, "HSE06-D3(BJ)": 1.96}, {"member": "EtOH [ethanol]", "note": "C₂H₅O* → C₂H₄O + H*. Its top is no saddle, but a structure on the way that stands in for one, so it's rough. In r²SCAN+rVV10 that rate is 10^2.2 s⁻¹. D3's coefficients for Mo switch near these structures, by a step of about 0.17 eV for each such atom, so HSE06-D3(BJ)'s values are less sure. The layer is crowded, in that its weakest molecule gains 0.3 eV less than a lone one in r²SCAN+rVV10. Any one molecule's loss can relieve that, so a fast loss may only thin the layer.", "r²SCAN+rVV10": 1.12, "rev-vdW-DF2": 1.02, "optB88-vdW": 1.05, "HSE06-D3(BJ)": 1.13}, {"member": "SiMe₂(NMe₂)₂ [bis(dimethylamino)dimethylsilane]", "note": "C₄H₁₂NOSi* + H* → C₄H₁₃NOSi. In r²SCAN+rVV10 its products lie 0.43 eV above that top, which can matter more to its rate. In r²SCAN+rVV10 that rate is 10^-1.7 s⁻¹. D3's coefficients for Mo switch near these structures, by a step of about 0.17 eV for each such atom, so HSE06-D3(BJ)'s values are less sure. The layer is crowded, in that its weakest molecule gains 0.3 eV less than a lone one in r²SCAN+rVV10. Any one molecule's loss can relieve that, so a fast loss may only thin the layer.", "r²SCAN+rVV10": 1.53, "rev-vdW-DF2": 1.47, "optB88-vdW": 1.54, "HSE06-D3(BJ)": 1.7}, {"member": "SiMe₃(NMe₂) [(dimethylamino)trimethylsilane]", "note": "C₃H₉OSi* + H* → C₃H₁₀OSi. Its top is the highest structure on the lowest way through all that DFT's search calculated, and may be no true saddle. In r²SCAN+rVV10 that rate is 10^2.6 s⁻¹. D3's coefficients for Mo switch near these structures, by a step of about 0.17 eV for each such atom, so HSE06-D3(BJ)'s values are less sure. The step C₃H₉OSi* + H* → C₃H₁₀OSi uses up a cell's 2 remaining acidic H, so by itself it can take at most 2 of its 4 molecules, and only thins the layer. The layer is crowded, in that its weakest molecule gains 0.5 eV less than a lone one in r²SCAN+rVV10. Any one molecule's loss can relieve that, so a fast loss may only thin the layer.", "r²SCAN+rVV10": 1.09, "rev-vdW-DF2": 0.99, "optB88-vdW": 1.01, "HSE06-D3(BJ)": 0.76, "ωB97M-V": 1.12}, {"member": "aniline", "note": "C₆H₆N* + H* → aniline. Its top is no saddle, but a structure on the way that stands in for one, so it's rough. In r²SCAN+rVV10 that rate is 10^6.9 s⁻¹. D3's coefficients for Mo switch near these structures, by a step of about 0.18 eV for each such atom, so HSE06-D3(BJ)'s values are less sure. The step C₆H₆N* + H* → aniline uses up a cell's 2 remaining acidic H, so by itself it can take at most 2 of its 4 molecules, and only thins the layer.", "r²SCAN+rVV10": 0.64, "rev-vdW-DF2": 0.55, "optB88-vdW": 0.61, "HSE06-D3(BJ)": 0.87}, {"member": "hexyne [3-hexyne]", "note": "C₆H₁₁O* + H* → C₆H₁₂O. In r²SCAN+rVV10 its products lie 1.41 eV above that top, which can matter more to its rate. In r²SCAN+rVV10 that rate is 10^-6.3 s⁻¹. D3's coefficients for Mo switch near these structures, by a step of about 0.17 eV for each such atom, so HSE06-D3(BJ)'s values are less sure. The step C₆H₁₁O* + H* → C₆H₁₂O uses up a cell's 2 remaining acidic H, so by itself it can take at most 2 of its 4 molecules, and only thins the layer. The layer is crowded, in that its weakest molecule gains 0.3 eV less than a lone one in r²SCAN+rVV10. Any one molecule's loss can relieve that, so a fast loss may only thin the layer. The C₆H₁₂O that leaves is the enol. The ketone wasn't searched, and may leave sooner.", "r²SCAN+rVV10": 2.01, "rev-vdW-DF2": 1.76, "optB88-vdW": 2.18, "HSE06-D3(BJ)": 1.81}], "agreement": {"margin": 0.05, "all methods": {"on_each_member's_sign": {"agree": 7, "disagree": 0}, "on_each_pair's_order": {"agree": 17, "disagree": 3, "too_close_to_tell": 1}}, "rev-vdW-DF2 against r²SCAN+rVV10": {"on_each_member's_sign": {"agree": 7, "disagree": 0}, "on_each_pair's_order": {"agree": 18, "disagree": 2, "too_close_to_tell": 1}, "mean_difference": -0.136, "mean_absolute_difference_as_percent_of_the_mean_size": 9.6, "mean_absolute_difference_in_changes_between_members_as_percent_of_their_mean_size": 19.3}, "optB88-vdW against r²SCAN+rVV10": {"on_each_member's_sign": {"agree": 7, "disagree": 0}, "on_each_pair's_order": {"agree": 19, "disagree": 0, "too_close_to_tell": 2}, "mean_difference": -0.01, "mean_absolute_difference_as_percent_of_the_mean_size": 4.3, "mean_absolute_difference_in_changes_between_members_as_percent_of_their_mean_size": 15.7}, "HSE06-D3(BJ) against r²SCAN+rVV10": {"on_each_member's_sign": {"agree": 7, "disagree": 0}, "on_each_pair's_order": {"agree": 17, "disagree": 3, "too_close_to_tell": 1}, "mean_difference": -0.06, "mean_absolute_difference_as_percent_of_the_mean_size": 14.1, "mean_absolute_difference_in_changes_between_members_as_percent_of_their_mean_size": 49.9}, "ωB97M-V against r²SCAN+rVV10": {"on_each_member's_sign": {"agree": 2, "disagree": 0}, "on_each_pair's_order": {"agree": 1, "disagree": 0}, "mean_difference": -0.05, "mean_absolute_difference_as_percent_of_the_mean_size": 5.8, "mean_absolute_difference_in_changes_between_members_as_percent_of_their_mean_size": 28.1}}}]}